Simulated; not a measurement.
{"material": "amorphous SiO₂/largely crystalline HfO₂ with an oxide layer of 75% Gd and 25% Ca", "family": "dipole layers between amorphous silica and largely crystalline hafnia", "design": {"dopant": "Gd", "codopant": "Ca", "share": 25}, "added_cations_1e14_per_cm2": {"Ca": 1.81, "Gd": 5.44}, "method": "Learned potentials made this structure. NEP89 quenched the two films, and PET-MAD relaxed them, and then, with every mass set to 25 u, melted the middle of the stack at 5000 K, held it at 3200 K for 4.5 ps, cooled it to 1400 K in 9 ps and then to 100 K, and relaxed it. r²SCAN in VASP at 420 eV (PAW, Γ point, dipole correction) then relaxed it for up to 12 steps, towards 0.12 eV/Å. Atoms tagged 0 stayed where the potentials put them, and those tagged 2 moved as one body. A threshold shift is the vacuum step of a blank, which is the same stack with a layer of HfO₂, less this stack's. The learned potential is poor for open 4f shells, so it melted Y in place of Gd, and only the DFT relaxation tells the two apart. There Gd is trivalent, with its 4f electrons held in the core, so their levels are left out of the gap. Our DFT code has no PAW file of Eu, Gd or Yb with 4f in the core, so VASP calculated these cells. The undoped ones are our DFT code's.", "check_against_measurements": "This method missed its check: for six elements, differences between mean shifts were 0.32 V off, where 0.25 was allowed and predicting no change gives 0.44. That supports a large change's direction, and not its size. The other quantities are unchecked. No measured shift was compared for Ca. Measured with Gd alone, in other stacks: about −0.35 V from a cap of unknown dose, though +0.11 V without the gate's silicon overlayer (Caraveo-Frescas et al., Applied Physics Letters, 2012).", "limits": "There is no silicon channel, gate metal or fixed charge, and the layer was put at the interface by hand. The potentials have no explicit long-range electrostatics. PET-MAD's energies favour large dipoles more than r²SCAN's do, so it probably exaggerates differences between layers. The slab's free faces can set its gap. The melt's height is fixed by an assumed volume for each oxide, which the added thickness mostly repeats.", "note": "This is one small glass. Its step scatters from glass to glass by 0.6 to 1.2 V, depending on the layer, so only the mean of many is a prediction. A state's shares are of its weight inside VASP's PAW spheres, and another division would give other shares.", "zero_of_the_shifts": "The blank only adds HfO₂ to HfO₂, which should shift nothing, yet its vacuum step lies 0.26 ± 0.05 V from that of the stack with no layer, for an unknown cause. So the zero of these shifts is unsure by about that much, and those from the blank were mostly more negative than the measured ones.", "threshold_shift_of_all_cells_V": {"mean": -0.67, "standard_error": 0.079, "cells": 127, "mean_from_the_stack_with_no_layer": -0.409}, "r2SCAN": {"vacuum_step_hafnia_less_silica_eV": -2.976, "slab_gap_eV": 2.587, "highest_filled_state_shares": {"O": 0.97, "Si": 0.01, "Hf": 0.0, "Gd": 0.01, "Ca": 0.02}, "lowest_empty_state_shares": {"O": 0.15, "Si": 0.0, "Hf": 0.85, "Gd": 0.0, "Ca": 0.0}, "threshold_shift_V": 1.071, "largest_force_left_eV_per_angstrom": 0.101, "dopants": {"Ca": {"effective_coordination_number": 4.0, "oxygen_bond_angstrom": 2.306, "share_of_its_oxygens_on_Si": 0.89, "share_of_its_oxygens_on_Hf": 0.11}, "Gd": {"effective_coordination_number": 5.17, "oxygen_bond_angstrom": 2.299, "share_of_its_oxygens_on_Si": 0.64, "share_of_its_oxygens_on_Hf": 0.5}}, "Si_O_Si_bridges": 39, "oxygens_on_one_Si": 18, "O_O_bonds": 0}, "structure_from_the_learned_potentials": {"cell_angstrom": [10.5, 10.5, 29.0], "elements": "O O O O O Si O Si O O O O Si O Si O Si O Si O O O O Si O Si Si Si O Si O O O Si O Si Si O Si Si O O Si O O Si O Si O O O O O O O Si Si O O O O Si O O O O O O Si O O Si O Hf O O O O Hf Hf O O Hf O O Hf O O Hf O Hf O O O O O Hf O Hf O O O O O O O Hf O O O Hf Hf Hf O O Hf O Hf Hf O O O Hf Hf Hf O O O O O O Hf Hf Hf O O Hf O O O O O O Hf Gd O O Gd O O O O Gd O Gd Ca Gd O O Gd O O Ca", "tags": "0001011101010110011000000001011011100000001011011100110001011111101111011222212112112211212122221211222212212112211212122211112221121112111112121111111111111111111", "positions_angstrom": [[1.98, 3.914, 7.848], [7.871, 2.614, 7.965], [5.545, 5.747, 6.469], [5.052, 8.066, 10.316], [4.013, 0.08, 5.889], [1.724, 1.36, 11.991], [4.55, 4.282, 15.22], [3.895, 5.646, 15.805], [9.98, 6.447, 5.088], [8.77, 3.92, 10.53], [4.756, 4.007, 8.237], [5.906, 0.545, 11.389], [0.583, 4.335, 8.577], [7.186, 9.509, 9.788], [3.527, 8.28, 10.858], [0.914, 9.46, 8.827], [7.845, 2.907, 6.35], [1.496, 2.886, 12.371], [2.049, 10.497, 9.397], [8.814, 4.104, 5.829], [8.344, 1.584, 5.515], [6.611, 7.559, 8.147], [1.002, 4.284, 5.434], [5.262, 9.753, 6.505], [1.362, 9.98, 6.313], [8.335, 0.04, 6.037], [10.143, 5.045, 5.928], [9.429, 0.887, 12.952], [5.351, 8.254, 5.882], [9.278, 5.968, 14.802], [0.526, 0.484, 12.768], [2.798, 0.661, 8.141], [2.365, 5.415, 16.463], [7.407, 0.231, 10.831], [1.435, 1.096, 10.41], [9.176, 7.733, 5.726], [5.084, 4.227, 6.668], [10.095, 8.07, 7.023], [2.203, 3.553, 6.259], [0.196, 9.522, 7.378], [6.27, 3.27, 6.1], [4.989, 9.603, 8.092], [4.71, 1.636, 11.694], [9.394, 0.018, 7.292], [9.124, 2.456, 12.843], [4.69, 3.923, 9.864], [2.123, 1.965, 5.954], [8.189, 1.408, 15.633], [8.189, 1.448, 10.114], [3.381, 4.728, 10.439], [6.756, 10.362, 6.377], [8.835, 9.25, 5.108], [2.555, 7.175, 10.135], [3.231, 8.248, 12.429], [10.26, 2.956, 8.75], [2.582, 0.539, 6.542], [6.294, 7.138, 6.599], [3.124, 9.714, 10.263], [7.734, 7.048, 5.918], [6.894, 2.298, 15.252], [1.567, 5.828, 12.222], [2.185, 5.724, 10.716], [9.91, 7.47, 14.622], [3.614, 7.001, 14.934], [4.342, 2.353, 10.294], [10.331, 5.324, 7.53], [6.001, 4.445, 10.542], [0.836, 5.07, 9.999], [8.724, 2.795, 9.362], [3.302, 0.996, 12.395], [3.7, 4.014, 5.851], [5.94, 8.695, 9.112], [5.02, 0.301, 16.227], [1.879, 7.302, 22.385], [5.376, 0.619, 23.912], [0.128, 0.932, 22.086], [5.376, 3.426, 23.85], [1.893, 4.874, 20.055], [8.88, 2.052, 22.38], [5.269, 1.009, 18.064], [1.783, 10.108, 19.965], [1.876, 0.619, 23.907], [3.735, 3.627, 19.855], [8.766, 5.818, 16.37], [5.38, 8.679, 23.858], [5.38, 7.303, 22.389], [10.387, 7.8, 17.991], [1.837, 7.584, 20.079], [3.63, 9.968, 23.484], [8.866, 4.86, 19.892], [0.13, 9.97, 23.482], [9.183, 2.474, 16.397], [3.628, 0.934, 22.092], [8.879, 5.867, 23.91], [5.374, 5.866, 23.912], [7.133, 8.711, 21.907], [1.916, 1.231, 18.33], [0.128, 6.186, 22.09], [9.022, 1.288, 18.342], [3.594, 7.684, 18.137], [1.877, 5.866, 23.905], [3.628, 6.186, 22.09], [1.875, 3.426, 23.845], [7.128, 6.187, 22.097], [5.382, 2.295, 20.273], [3.622, 3.456, 21.895], [0.126, 4.715, 23.474], [8.142, 0.195, 16.775], [0.128, 8.706, 21.904], [7.06, 4.902, 18.123], [0.154, 3.836, 19.872], [3.625, 4.716, 23.476], [5.377, 2.052, 22.383], [8.883, 2.32, 20.202], [3.746, 5.147, 18.51], [7.13, 9.969, 23.488], [3.795, 2.353, 18.24], [1.877, 2.051, 22.376], [7.158, 8.835, 19.84], [1.882, 8.677, 23.854], [8.877, 3.428, 23.849], [0.124, 3.457, 21.891], [2.014, 6.174, 18.494], [5.467, 6.238, 18.661], [0.084, 9.015, 19.66], [8.729, 10.104, 19.574], [7.127, 3.46, 21.897], [7.129, 0.937, 22.098], [8.88, 8.678, 23.862], [0.234, 5.158, 18.139], [5.552, 10.008, 19.389], [7.127, 4.717, 23.481], [7.098, 3.556, 19.787], [3.5, 8.992, 19.733], [8.95, 7.58, 20.215], [8.883, 0.62, 23.909], [8.874, 6.268, 18.41], [1.97, 2.335, 20.177], [5.518, 4.824, 20.143], [5.329, 7.608, 20.242], [0.198, 2.539, 18.364], [3.637, 8.71, 21.902], [0.195, 10.473, 17.969], [8.88, 7.305, 22.39], [0.634, 3.666, 16.295], [7.176, 7.535, 18.318], [1.892, 1.956, 16.438], [10.4, 4.173, 12.145], [9.08, 0.492, 14.544], [5.296, 2.586, 12.838], [7.948, 5.376, 14.031], [1.718, 9.032, 15.45], [3.708, 8.967, 16.236], [10.485, 4.904, 14.464], [10.186, 9.231, 16.062], [4.383, 2.069, 14.761], [1.82, 7.408, 13.763], [5.269, 6.166, 16.609], [8.432, 10.416, 12.083], [6.811, 4.529, 15.85], [3.378, 10.271, 18.092], [7.05, 2.091, 18.294], [7.111, 3.804, 12.213]]}, "structure_after_r2SCAN": {"cell_angstrom": [10.5, 10.5, 29.0], "elements": "O O O O O Si O Si O O O O Si O Si O Si O Si O O O O Si O Si Si Si O Si O O O Si O Si Si O Si Si O O Si O O Si O Si O O O O O O O Si Si O O O O Si O O O O O O Si O O Si O Hf O O O O Hf Hf O O Hf O O Hf O O Hf O Hf O O O O O Hf O Hf O O O O O O O Hf O O O Hf Hf Hf O O Hf O Hf Hf O O O Hf Hf Hf O O O O O O Hf Hf Hf O O Hf O O O O O O Hf Gd O O Gd O O O O Gd O Gd Ca Gd O O Gd O O Ca", "tags": "0001011101010110011000000001011011100000001011011100110001011111101111011222212112112211212122221211222212212112211212122211112221121112111112121111111111111111111", "positions_angstrom": [[1.98, 3.914, 7.848], [7.871, 2.614, 7.965], [5.545, 5.747, 6.469], [5.138, 8.093, 10.329], [4.013, 0.08, 5.889], [1.839, 1.264, 12.02], [4.784, 4.091, 15.198], [4.137, 5.47, 15.744], [9.98, 6.447, 5.088], [8.808, 3.905, 10.538], [4.756, 4.007, 8.237], [6.006, 0.419, 11.426], [0.583, 4.335, 8.577], [7.262, 9.51, 9.701], [3.599, 8.231, 10.83], [0.914, 9.46, 8.827], [7.845, 2.907, 6.35], [1.6, 2.761, 12.514], [2.067, 10.475, 9.393], [8.814, 4.104, 5.829], [8.344, 1.584, 5.515], [6.611, 7.559, 8.147], [1.002, 4.284, 5.434], [5.262, 9.753, 6.505], [1.362, 9.98, 6.313], [8.335, 0.04, 6.037], [10.143, 5.045, 5.928], [9.558, 0.726, 12.893], [5.351, 8.254, 5.882], [9.484, 5.807, 14.766], [0.661, 0.325, 12.754], [2.798, 0.661, 8.141], [2.622, 5.248, 16.431], [7.493, 0.174, 10.794], [1.517, 1.095, 10.432], [9.176, 7.733, 5.726], [5.084, 4.227, 6.668], [10.095, 8.07, 7.023], [2.203, 3.553, 6.259], [0.196, 9.522, 7.378], [6.27, 3.27, 6.1], [4.989, 9.603, 8.092], [4.827, 1.534, 11.68], [9.394, 0.018, 7.292], [9.243, 2.295, 12.827], [4.74, 3.838, 9.847], [2.123, 1.965, 5.954], [8.385, 1.176, 15.589], [8.181, 1.47, 10.134], [3.39, 4.544, 10.443], [6.756, 10.362, 6.377], [8.835, 9.25, 5.108], [2.702, 7.063, 10.109], [3.329, 8.184, 12.407], [10.26, 2.956, 8.75], [2.582, 0.539, 6.542], [6.294, 7.138, 6.599], [3.112, 9.638, 10.245], [7.734, 7.048, 5.918], [7.091, 2.072, 15.246], [1.694, 5.715, 12.2], [2.272, 5.628, 10.685], [10.084, 7.313, 14.572], [3.862, 6.787, 14.83], [4.495, 2.243, 10.267], [10.331, 5.324, 7.53], [6.023, 4.419, 10.533], [0.875, 5.051, 9.997], [8.726, 2.794, 9.352], [3.422, 0.89, 12.376], [3.7, 4.014, 5.851], [5.977, 8.713, 9.089], [5.274, 0.136, 16.201], [2.151, 7.046, 22.287], [5.648, 0.363, 23.815], [0.4, 0.677, 21.988], [5.647, 3.17, 23.753], [2.153, 4.606, 19.972], [9.151, 1.796, 22.282], [5.522, 0.798, 18.035], [2.043, 9.84, 19.893], [2.148, 0.364, 23.81], [3.992, 3.4, 19.771], [9.006, 5.627, 16.336], [5.652, 8.423, 23.761], [5.652, 7.047, 22.291], [10.629, 7.572, 17.947], [2.101, 7.327, 20.034], [3.901, 9.712, 23.386], [9.12, 4.6, 19.811], [0.402, 9.714, 23.384], [9.429, 2.215, 16.334], [3.9, 0.678, 21.995], [9.151, 5.611, 23.812], [5.646, 5.61, 23.814], [7.404, 8.455, 21.81], [2.18, 1.0, 18.255], [0.4, 5.93, 21.992], [9.291, 1.049, 18.282], [3.807, 7.48, 18.086], [2.149, 5.61, 23.808], [3.9, 5.93, 21.992], [2.147, 3.17, 23.747], [7.4, 5.931, 21.999], [5.639, 2.035, 20.191], [3.894, 3.2, 21.797], [0.398, 4.459, 23.377], [8.383, -0.034, 16.745], [0.4, 8.45, 21.806], [7.306, 4.672, 18.068], [0.41, 3.594, 19.784], [3.896, 4.46, 23.378], [5.649, 1.796, 22.286], [9.157, 2.068, 20.125], [4.009, 4.947, 18.473], [7.402, 9.713, 23.39], [4.055, 2.157, 18.166], [2.149, 1.795, 22.279], [7.423, 8.59, 19.754], [2.154, 8.421, 23.756], [9.149, 3.172, 23.751], [0.395, 3.201, 21.794], [2.273, 5.945, 18.444], [5.741, 5.994, 18.6], [0.34, 8.776, 19.595], [8.988, 9.85, 19.497], [7.398, 3.204, 21.8], [7.4, 0.681, 22.001], [9.152, 8.422, 23.764], [0.489, 4.938, 18.096], [5.837, 9.752, 19.306], [7.398, 4.461, 23.383], [7.36, 3.317, 19.704], [3.761, 8.758, 19.662], [9.211, 7.327, 20.15], [9.155, 0.364, 23.812], [9.142, 6.036, 18.356], [2.238, 2.076, 20.101], [5.78, 4.562, 20.07], [5.606, 7.354, 20.168], [0.464, 2.307, 18.283], [3.909, 8.454, 21.805], [0.456, 10.258, 17.945], [9.152, 7.05, 22.292], [0.883, 3.454, 16.198], [7.444, 7.29, 18.252], [2.174, 1.716, 16.366], [10.487, 4.071, 12.132], [9.209, 0.26, 14.468], [5.406, 2.488, 12.828], [8.168, 5.206, 13.984], [1.971, 8.85, 15.49], [4.017, 8.752, 16.161], [10.704, 4.765, 14.439], [10.394, 9.048, 16.01], [4.509, 1.88, 14.75], [1.991, 7.239, 13.743], [5.493, 6.013, 16.567], [8.579, 10.291, 11.975], [7.048, 4.289, 15.794], [3.668, 10.081, 18.077], [7.314, 1.861, 18.241], [7.176, 3.764, 12.161]]}, "run_times": ["melt and quench of 2 cells with the learned potential PET-MAD, 64 runs (163 atoms): 2,271 to 5,568 s each on 4 vCPUs (AMD EPYC, Intel Xeon).", "r²SCAN relaxation in VASP, 127 runs (163 atoms): 936 to 10,244 s each on 16 vCPUs (AMD EPYC, Intel Xeon).", "HSE06 single point in VASP, 4 runs (163 atoms): 1,462 to 2,427 s each on 16 vCPUs (AMD EPYC, Intel Xeon)."]}